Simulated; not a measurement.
{"formula": "CuPt2S4", "space_group": "P2/m", "property": "point defect", "of": {"defect": "Cu vacancy"}, "method": {"name": "r²SCAN supercell at one k-point, searched from several starting structures in PBEsol, corrected for its size, and set against HSE06's band edges", "program": "VASP 6.6.1, with our DFT code for the band edges and the permittivity, and pydefect 0.10.1 for the correction", "known_error": "This sort of defect wasn't checked systematically, but donors' levels deeper than 0.1 eV were 0.4 eV from measured ones on average, and anion vacancies' 0.6 eV; formation energies were 0.5 eV off for Schottky and Frenkel pairs, nearly all in halides, and a like calculation of neutral oxygen vacancies was 0.8 eV off."}, "notes": ["Charges from +3 to −1 were calculated, in a supercell of 56 atoms whose images lie 9.7 Å apart. There, at one mean-value k-point, away from Γ, VASP relaxed 13 defect structures with PBEsol, and then, with r²SCAN, the best at each charge that the defect held. A relaxation stops, often at its first step in the second functional, once it is predicted to gain under 4 meV more in the first or 8 meV in the second, and that gain is counted. One that runs out of steps may have up to 50 meV left. The size correction (after Kumagai and Oba) uses a static permittivity of 14 to 25 by axis.", "This method can miss carriers that trap themselves on low-spin Co in its oxides, so it may miss one on Pt here, and a shallow level may in truth be deep.", "The remaining notes are on the crystal's structure and ground state.", "r²SCAN puts Cu's and Ag's filled d levels too high, so such a compound's gap is typically 0.6 to 1.1 eV too narrow, and can close."], "values": {"host_band_gap_eV": 0.9, "stable_charges": [0, -1], "transition_levels": [{"charges": "0/-1", "above_valence_band_eV": 0.03, "below_conduction_band_eV": 0.87, "kind": "shallow acceptor"}], "formation_energy_with_fermi_level_at_valence_band_top_eV": {"0": 1.24, "-1": 1.28}, "formation_energy_with_fermi_level_in_mid_gap_eV": 0.83, "growth_for_these_energies": {"favours_the_defect": "most", "chemical_potentials_from_elements_at_0_K_eV": {"Cu": -0.38}, "in_equilibrium_with": ["solid PtS₂ from the Materials Project"]}, "opposite_growth": {"chemical_potentials_from_elements_at_0_K_eV": {"Cu": -0.27}, "in_equilibrium_with": ["solid PtS from the Materials Project", "solid CuS from our own calculations"], "adds_to_formation_energy_eV": 0.11}}, "structure": {"cell": {"a": 6.23, "b": 6.931, "c": 6.417, "beta": 115.22}, "sites": [["Cu", "2m", 0.1612, 0, 0.3577], ["Pt", "1b", 0, 0.5, 0], ["Pt", "1h", 0.5, 0.5, 0.5], ["Pt", "2j", 0.5, 0.2484, 0], ["S", "2m", 0.2468, 0, 0.755], ["S", "2n", 0.2366, 0.5, 0.783], ["S", "4o", 0.2834, 0.2676, 0.2308]], "relaxed_in": "r²SCAN", "starting_structure": "a calculated one from the Materials Project"}, "ground_state": {"method": "r²SCAN", "program": "our DFT code", "energy_above_hull_meV_per_atom": 0, "magnetic_order": "none"}, "notes_on_the_results": {"notes": ["Aligned by the mean electrostatic potential, HSE06's valence-band top lies 0.53 eV below r²SCAN's, and its conduction-band bottom 0.11 eV above r²SCAN's, whose gap is 0.26 eV with the supercell's settings. These values leave out spin–orbit coupling, which widens the ground state's gap by 0.07 eV. Unless it is said below, a deep level stays put while those edges move, so its depth changes by that edge's shift.", "The level (0/−1) is shallow: no deeper state of its hole was found by a search that began in PBEsol, and a hydrogen-like model with a calculated band mass of 0.73 free-electron masses binds it by roughly 0.033 eV.", "At a charge of −1, its 4 nearest S (at first 2.28 to 2.37 Å away) move by under 0.05 Å on average."]}, "run_times": {"this_property": ["Our DFT code, r²SCAN single point (14 atoms, 40 k-points): 9 s on 4 vCPUs (AMD EPYC).", "Our DFT code, HSE06 single point with band energies (14 atoms, 72 k-points, bands at 6 k-points): 4.0 min on 16 vCPUs (AMD EPYC).", "Our DFT code, HSE06 single point (14 atoms, 72 k-points): 3.0 min on 16 vCPUs (AMD EPYC).", "Our DFT code, r²SCAN single point with band energies (14 atoms, 90 k-points, bands at 4 k-points): 18 s on 4 vCPUs (AMD EPYC).", "Our DFT code, r²SCAN DFPT Γ-point phonons, permittivity and Born charges with their ground state (14 atoms, 168 k-points, further k-points of its own for the field's response): 4.8 min on 16 vCPUs (AMD EPYC).", "pydefect, finite-size charge corrections, 13 runs: 2 to 3 s each on 4 vCPUs, summing to 27 s.", "Its runs, timed or not, include those on the perfect crystal, and any on an element, but not those behind its hull of competing phases."]}}